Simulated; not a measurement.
{"formula": "V2AlC", "space_group": "P6_3/mmc", "property": "phonon-limited electrical resistivity", "method": {"name": "Harmonic phonons and their coupling to the electrons by linear response in r²SCAN, without spin–orbit coupling, and then the Boltzmann equation, whose result our own script scales to the converged plasma energy", "program": "dft", "known_error": "In our tests it gave 0.35 to 1.6 times the measured resistivities of 37 compounds, and typically 0.85 times."}, "notes": ["The mesh of phonons stands for a supercell 12 Å wide. The electrons' smearing of 0.4 eV, with which the phonons were calculated, can hide a weak charge-density wave.", "The resistivity that is given without an axis is the inverse of the conductivity's mean over directions, the mean free path is a mean too, and the plasma energy a root mean square.", "In our tests on 20 superconductors, λ in r²SCAN was typically 1.5 times the value inferred from experiment."], "caution": "Some of these results are doubtful; see the notes after them.", "structure": {"cell": {"a": 2.885, "c": 13.116}, "sites": [["V", "4f", "1/3", "2/3", 0.5856], ["Al", "2c", "1/3", "2/3", 0.25], ["C", "2a", 0, 0, 0]], "relaxed_in": "r²SCAN", "starting_structure": "a calculated one from the Materials Project"}, "values": {"resistivity_300K_microohm_cm": 19, "resistivity_by_axis_300K_microohm_cm": {"a": 14, "c": 62}, "resistivity_rise_300K_percent_per_K": 0.46, "resistivity_77K_microohm_cm": 1.1, "resistivity_of_8nm_wire_along_best_of_three_axes_300K_microohm_cm": 22, "current_weighted_mean_free_path_300K_nm": 7.0, "drude_lifetime_300K_fs": 16, "electronic_thermal_conductivity_by_wiedemann_franz_300K_W_per_m_K": 40, "plasma_energy_eV": 4.1, "plasma_energy_by_axis_eV": {"a": 4.8, "c": 2.3}, "root_mean_square_fermi_speed_1e6_m_per_s": 0.34, "states_of_both_spins_at_fermi_level_per_eV_per_atom": 0.67, "electron_phonon_coupling_lambda": 0.35, "transport_electron_phonon_coupling": 0.37, "phonon_energy_below_which_half_of_the_transport_coupling_lies_meV": 34, "phonon_energy_below_which_half_of_the_resistivity_at_77K_lies_meV": 28}, "measured": ["The measured resistivity is 25 μΩ cm, at 300 K, on a polycrystal (quoted by Champagne et al., Journal of Physical Chemistry C, 2020).", "A measured resistivity includes scattering by defects, and in a magnet by spins.", "Measured: resistivity 26 μΩ cm (295 K).", "Measured: resistivity 80 μΩ cm (polycrystal, 295 K, four-probe).", "Measured: resistivity 25 μΩ cm (211 MAX phase, 300 K)."], "ground_state": {"method": "r²SCAN", "program": "dft", "energy_above_hull_meV_per_atom": 0, "magnetic_order": "none"}, "notes_on_the_results": {"notes": ["The density of states is averaged over much less than 0.1 eV, and a mean over that range differs from it.", "In μΩ cm, the resistivity is 1207 times the transport coupling, λ_tr, over the square of the plasma energy in eV, times 0.80 for how fully 300 K excites the phonons, and times 0.88 for the rest: the current favours the states that scatter least, and the bands change within kT of the Fermi level. The rise with temperature and the value at 77 K are by Ziman's formula, which at 77 K lay 10 to 80% above the full Boltzmann equation in our tests.", "The wire is a square one along a, the best of three directions at right angles, whose walls scatter every electron diffusely. Wires in other directions may differ: in our two tests on cubic metals, they gave up to 7% more in NiAl, and about twice as much in ReO₃.", "The mean free path isn't scaled to the converged plasma energy, and its convergence with the mesh for the Fermi surface wasn't checked. With an eighth of the points on the mesh for the Fermi surface, the resistivity comes out within 1%, and the wire's differs by 3%. The full mesh's density of states is within 3% of the converged one. The phonons' own mesh wasn't refined. The phonons were calculated directly at only some of the wavevectors that would double the primitive cell, so an instability there could be missed. They are only interpolated at q = (0, 0, 0.5) and q = (0.5, 0, 0.5) in the reciprocal axes of the cell that is given.", "The Fermi level lies on a narrow peak, where the density of states is 27% above its mean over about 0.2 eV either way. The smeared phonons don't feel that peak, and scattering would wash it out, so λ may be too high. Spin fluctuations are left out, and if they are strong here they would add to the resistivity."]}, "run_times": {"this_property": ["r²SCAN single point, 2 runs (8 atoms): 4 s (128 k-points) and 11 s (1,156 k-points) on 4 vCPUs (AMD EPYC).", "r²SCAN relaxation (8 atoms, 507 k-points, 5 steps): 12 s on 4 vCPUs (AMD EPYC).", "r²SCAN relaxation (8 atoms, 1,156 k-points, 5 steps): 7 s on 16 vCPUs (AMD EPYC).", "r²SCAN DFPT electron–phonon coupling with its ground state, Boltzmann resistivity and Eliashberg equations (8 atoms, 432 k-points, 16-point q-mesh, 8,192-point fine k- and q-mesh): 23 min on 16 vCPUs (AMD EPYC).", "Together these used 6.2 vCPU-hours."]}}